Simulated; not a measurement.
{"formula": "Zr8N7", "space_group": "C2/m", "property": "optical response and colour of a metal", "method": {"name": "r²SCAN", "program": "dft", "known_error": "In our tests on 21 metals, its reflectance near 633 nm missed the measured one by 4 percentage points in the median, but by 19 to 28 in copper, TiN and AuAl₂, and in an earlier test by 38 in VN."}, "notes": ["The spectrum is that of independent particles, without local fields or spin–orbit coupling. The free electrons' damping isn't calculated, but taken as 0.1 eV. The transitions between bands are smeared by 0.1 eV, and their lifetimes, which would smooth peaks and dips, are left out.", "A reflectance is a flat surface's at normal incidence, and the colour is that of its mirror reflection in daylight. They and ε are means over polarisations. The film is free-standing and has that mean ε, and the sunlight is AM1.5G. The sphere is far smaller than the wavelength, and a value for a range is a mean over photon energy.", "The lowest plasmon is taken as the first energy at which ε₁ rises through zero with an ε₂ under 2, or under 5 if that zero is sharp. The strongest peak of energy loss can lie far higher. Over 8 eV ε₁ often grazes zero, so the plasmon can be many eV wide, and another zero could have counted. Its energy hasn't been tested against measurement."], "structure": {"cell": {"a": 11.255, "b": 6.495, "c": 5.617, "beta": 109.68}, "sites": [["Zr", "4i", 0.1248, 0, 0.749], ["Zr", "4i", 0.3722, 0, 0.2579], ["Zr", "8j", 0.1273, 0.2441, 0.2563], ["N", "2a", 0, 0, 0], ["N", "4e", 0.25, 0.25, 0], ["N", "4h", 0, 0.2486, 0.5], ["N", "4i", 0.249, 0, 0.4987]], "relaxed_in": "r²SCAN", "starting_structure": "a calculated one from the Open Quantum Materials Database"}, "values": {"unscreened_plasma_energy_of_free_electrons_eV": 3.77, "least_unscreened_plasma_energy_over_polarisations_eV": 3.45, "polarisation_of_plasmon_and_onset": "in the direction in which the crystal conducts best", "lowest_plasmon_eV": 15.15, "interband_onset_eV": null, "reflectance_percent": {"450 nm": 61, "550 nm": 71, "633 nm": 73, "650 nm": 74}, "permittivity_at_633_nm": {"ε1": -16, "ε2": 15}, "interband_ε2": {"0.5 eV": 105, "0.75 eV": 76, "1 eV": 57, "1.25 eV": 45, "1.5 eV": 30, "2 eV": 14, "3 eV": 5.1, "5 eV": 4.7}, "plasmonic_quality_−ε1/ε2_at_633_nm": 1.0, "colour_CIELAB": {"L*": 87, "a*": -1, "b*": 8, "C*": 8}, "sunlight_absorbed_by_an_opaque_piece_percent": 29, "daylight_through_a_10_nm_film_percent": 32, "width_of_hyperbolic_range_eV": 0.0, "absorption_of_a_small_sphere_in_water_um2_per_um3": {"400 to 700 nm": 28, "700 to 1350 nm": 3.2}, "mean_interband_ε2_from_800_to_2500_nm": 60}, "ground_state": {"method": "r²SCAN", "program": "dft", "energy_above_hull_meV_per_atom": 1, "magnetic_order": "none"}, "notes_on_the_results": {"notes": ["The free electrons' plasma energy is 3.77 eV (4.0 at 50° from c, 3.8 along b and 3.4 at 30° from a). The plasmon is given for light polarised in the direction in which the crystal conducts best. That polarisation's ε₁ first rises through zero at 3.63 eV, but with an ε₂ of 3.3 that is too damped to count as a plasmon. With such a loss a zero counts only if its width is under a fifth of its energy, and this one's width is 1.37 eV. The lowest zero that is sharp, or has little loss, is the plasmon at 15.15 eV.", "For light polarised in the direction in which the crystal conducts best, the ε₂ of the transitions between bands is already over 1 at 0.3 eV, the lowest energy that is looked at, so no onset is given. A clear window, in which it stays under 1 just above the plasmon, is looked for only where the plasmon lies under 5 eV.", "Between 0.5 and 5 eV, a small sphere of it in water absorbs with its most prominent peak at 3.28 eV, where its cross-section for each volume is 82 μm² per μm³ and ε is −2.1 + 3.6i for the polarisation that absorbs most. The sphere's plasmon needs ε₁ near −3.5 and a small ε₂.", "From 3.60 eV to 3.80 eV, ε₁ is negative for one polarisation and positive for another. But to count as hyperbolic it has to be larger in size than ε₂ in both, and no such range is 0.05 eV wide. Within that stretch it comes nearest at 3.70 eV, where ε is −0.56 + 3.4i along b and 0.51 + 3.2i perpendicular to the ab plane."]}, "run_times": {"this_property": ["r²SCAN single point with independent-particle optics (15 atoms, 336 k-points, 102 empty bands): 32 min on 16 vCPUs (AMD EPYC)."]}}